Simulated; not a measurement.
{"formula": "YMn4B4", "space_group": "P2/c", "property": "magnetic ground state among collinear orders", "method": {"name": "r²SCAN", "program": "dft", "known_error": "On metals of V to Ni other than oxides and halides in our tests, it told rightly whether a magnet has a net moment or is an antiferromagnet in 82 of 96, made strong magnets' net moments 14% too large on average, and gave moments to 13 of 22 that have no magnetic order. Its competing phases and elements may have used any of our builds. Put on one zero, their energies agreed within 0.13 meV per atom in nine of ten, but about one magnetic run in fifty ended in another state."}, "notes": ["The moments are spins alone, and a site's is that within a sphere whose radius is about 0.4 of its atom's shortest bond.", "A label such as Mn1 counts that element's sites, in the structure's order.", "Plain r²SCAN's moments in the antiferromagnetic metals that we tested were about right where the measured ones are large, but 1 to 2 μB too high where those are about 2 μB or less. Plain r²SCAN also gives moments, small or large, to many metals that have no magnetic order."], "caution": "Some of these results are doubtful; see the notes after them.", "structure": {"cell": {"a": 7.087, "b": 3.943, "c": 9.944, "beta": 134.55}, "sites": [["Y", "2e", 0, 0.2189, 0.25], ["Mn", "4g", 0.2513, 0.1333, 0.1211], ["Mn", "4g", 0.4761, 0.3683, 0.862], ["B", "4g", 0.1259, 0.3603, 0.5761], ["B", "4g", 0.4893, 0.1329, 0.0642]], "relaxed_in": "r²SCAN", "starting_structure": "a calculated one from the Alexandria database"}, "values": {"magnetic_order": "antiferromagnetic", "kind_of_order_is_decided_in_this_method": true, "net_moment_μB_per_formula_unit": 0.0, "site_moments_μB": {"Mn1": [1.47, -1.47], "Mn2": [2.16, -2.16], "B2": [0.07, -0.07], "B1": [0.08, -0.08]}, "list_of_orders": [{"order": "parallel spins (1.3 μB on Mn)", "energy_meV_per_magnetic_atom": 0}, {"order": "spins opposed in none of the Mn–Mn pairs at 2.43 Å, all at 2.60 Å, all at 2.74 Å and all at 3.83 Å", "energy_meV_per_magnetic_atom": 19.5}, {"order": "the ground state's order (spins opposed in all of the Mn–Mn pairs at 2.43 Å, half at 2.60 Å, none at 2.74 Å and none at 3.83 Å)", "energy_meV_per_magnetic_atom": 22}, {"order": "spins opposed in all of the Mn–Mn pairs at 2.43 Å, half at 2.60 Å, all at 2.74 Å and all at 3.83 Å", "energy_meV_per_magnetic_atom": 36}]}, "ground_state": {"method": "r²SCAN", "program": "dft", "energy_above_hull_meV_per_atom": 78}, "notes_on_the_results": {"notes": ["By their coarse meshes of k-points, the list's energies can be several meV off.", "The crystal's relaxation began in space group P4_2/n with 18 atoms in the primitive cell, and didn't keep that symmetry.", "Learned potentials relaxed some other structures of this formula and put them higher, and DFT didn't calculate them, so one may still be lower.", "Spins are opposed in all of the Mn2–Mn2 pairs at 2.48 Å and in all of the Mn1–Mn1 pairs at 2.51 Å. The spins form (1 0 −1) layers 1.8 Å apart, two up and two down.", "This is the lowest state found from 20 collinear starts. The list's distances and energies, per Mn, are from rougher runs with fewer k-points, on the structure relaxed from parallel spins. With the two compared states relaxed and with the full k-points, this state lies 8.3 meV per Mn below parallel spins. The list leaves out further states, from +37 up.", "This order ends lower than in the list, after a relaxation that strains the crystal by up to 1.8% and shifts atoms by up to 0.12 Å."]}}